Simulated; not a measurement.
{"formula": "SrVF4", "space_group": "C2/c", "property": "magnetic ground state among collinear orders", "method": {"name": "r²SCAN+U (U = 1 eV on V)", "program": "dft", "known_error": "On oxides and halides with a U in our tests, it told rightly whether a magnet has a net moment or is an antiferromagnet in 158 of 184, missed measured ordered moments by 0.3 μB on average, and gave an order to 10 of 11 that really have none. Its competing phases and elements may have used one too. Put on one zero, their energies agreed within 0.13 meV per atom in nine of ten, but about one magnetic run in fifty ended in another state."}, "notes": ["The moments are spins alone, and a site's is that within a sphere whose radius is about 0.4 of its atom's shortest bond.", "In our tests on five chlorides and bromides, the gap in r²SCAN with a U was up to 1.5 eV too narrow. We have tested no fluoride, whose gap may be several eV too narrow."], "caution": "Some of these results are doubtful; see the notes after them.", "structure": {"cell": {"a": 7.258, "b": 11.291, "c": 5.36, "beta": 127.47}, "sites": [["Sr", "4e", 0, 0.1393, 0.25], ["V", "4e", 0, 0.5783, 0.25], ["F", "8f", 0.1463, 0.2948, 0.6485], ["F", "8f", 0.234, 0.4651, 0.235]], "relaxed_in": "r²SCAN+U (U = 1 eV on V)", "starting_structure": "a calculated one from the Alexandria database"}, "values": {"magnetic_order": "antiferromagnetic", "kind_of_order_is_decided_in_this_method": true, "net_moment_μB_per_formula_unit": 0.0, "site_moments_μB": {"V": [2.24, -2.24]}, "list_of_orders": [{"order": "the ground state's order (spins opposed in all of the V–V pairs at 3.26 Å, all at 4.80 Å and none at 6.72 Å)", "energy_meV_per_magnetic_atom": -8.6}, {"order": "spins opposed in all of the V–V pairs at 3.26 Å, half at 4.80 Å and half at 6.72 Å", "energy_meV_per_magnetic_atom": -8.6}, {"order": "spins opposed in all of the V–V pairs at 3.26 Å, none at 4.80 Å and all at 6.72 Å", "energy_meV_per_magnetic_atom": -8.5}, {"order": "spins opposed in half of the V–V pairs at 3.26 Å, all at 4.80 Å and half at 6.72 Å", "energy_meV_per_magnetic_atom": -4.3}, {"order": "parallel spins", "energy_meV_per_magnetic_atom": 0}]}, "ground_state": {"method": "r²SCAN+U", "program": "dft", "energy_above_hull_meV_per_atom": 60}, "notes_on_the_results": {"notes": ["By their coarse meshes of k-points, the list's energies can be several meV off.", "Spins are opposed in all of the V–V pairs at 3.21 Å. The spins form alternating (001) layers, 2.1 Å apart.", "This is the lowest state found from 11 collinear starts. The list's distances and energies, per V, are from rougher runs with fewer k-points, on the structure relaxed from parallel spins. With the two compared states relaxed and with the full k-points, this state lies 12.0 meV per V below parallel spins. The list leaves out further states, from −4.3 up."]}}